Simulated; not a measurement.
{"formula": "Ba2RhZrO6", "space_group": "Fm-3m", "property": "electric field gradients and quadrupole couplings", "method": {"name": "r²SCAN", "program": "dft", "known_error": "In our tests on 74 crystals, none a known magnet or with a U, 83 quadrupole couplings lay typically 10% from the measured ones, but small ones can be far off, and in four salts with nearly degenerate d orbitals Fe's Mössbauer splittings were mostly 1.6 to 3 times too large."}, "notes": ["The gradients are for atoms at rest. Vzz is the tensor's principal value of largest size. A coupling is the size of eQVzz/h, for the isotope's tabulated quadrupole moment Q (Stone, IAEA, INDC(NDS)-0833, 2021).", "The gradients are those of the magnetic state, whose order, uneven filling of the orbitals or slight distortion can give a site a gradient or an asymmetry that the structure's symmetry forbids. Where it makes a site's atoms differ, the largest is given. An NQR line leaves out the hyperfine field of that order, which would split it.", "The remaining notes are on the crystal's structure and ground state.", "Without a U, r²SCAN can turn an insulating oxide or halide with moments into a metal.", "r²SCAN can give a metal moments that are too large, or that the real one lacks, and can choose the wrong order."], "caution": "The crystal's structure or ground state is in some doubt; see the notes after the results.", "values": {"sites": {"Ba": {"Vzz_1e21_V_per_m2": 0.0}, "Rh": {"Vzz_1e21_V_per_m2": 0.0}, "Zr": {"Vzz_1e21_V_per_m2": 0.0}, "O": {"Vzz_1e21_V_per_m2": 7.58, "asymmetry": 0.0, "Vzz_axis": "along ⟨100⟩ (along its bonds to Rh and Zr)", "isotope": "17O", "quadrupole_coupling_size_MHz": 4.69, "highest_NQR_line_MHz": 1.41}}}, "structure": {"cell": {"a": 8.185}, "sites": [["Ba", "8c", 0.25, 0.25, 0.25], ["Rh", "4a", 0, 0, 0], ["Zr", "4b", 0.5, 0.5, 0.5], ["O", "24e", 0.2452, 0, 0]], "relaxed_in": "r²SCAN", "starting_structure": "a calculated one from the Alexandria database"}, "ground_state": {"method": "r²SCAN", "program": "dft", "energy_above_hull_meV_per_atom": 16, "magnetic_order": "ferromagnetic"}, "notes_on_the_results": {"notes": ["Among the atoms of O, Vzz lies along 3 different directions.", "By Löwdin's projections, O's p orbital along the axis of Vzz holds 1.52 electrons, and the two across it 1.71 each on average. These counts move charge from anions to cations, so they compare only between sites with like neighbours, and to about 0.03 electron. In our tests an imbalance of under 0.2 electron followed the gradient poorly.", "The remaining notes are on the crystal's structure and ground state.", "The Rh ions lie on a symmetry axis and, by a rough count from the net moment, may have their d level partly filled. Uniform strains that split it led to no clearly lower state, but no run started from a Jahn–Teller distortion that alternates from ion to ion. So r²SCAN could have missed a gap that needs such a distortion, or an order of the orbitals or charges.", "The ground state leaves out spin–orbit coupling, which is strong on Rh, and can change or remove the moments, and with them the order and any gap."]}, "run_times": {"this_property": ["r²SCAN single point with electric field gradients (10 atoms, 14×14×14 k-mesh, spin-polarised): 21 s on 16 vCPUs (AMD EPYC).", "r²SCAN single point with electric field gradients (10 atoms, 11×11×11 k-mesh, spin-polarised): 34 s on 4 vCPUs (AMD EPYC).", "r²SCAN single point (10 atoms, 1,024 k-points, spin-polarised): 28 s on 4 vCPUs (AMD EPYC).", "Together these used 9.7 vCPU-minutes."]}}